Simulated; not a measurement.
{"formula": "Cs2NaAgF6", "space_group": "Fm-3m", "property": "relaxed structure and formation energy", "method": {"name": "r²SCAN", "program": "dft", "known_error": "On oxides and halides in our tests, it missed measured formation enthalpies by 0.07 eV per atom and volumes by 1% on average. Its competing phases and elements may have used any of our builds. Put on one zero, their energies agreed within 0.13 meV per atom in nine of ten, but about one magnetic run in fifty ended in another state."}, "notes": ["A learned potential took the relaxation's first steps, and DFT finished it. No distortion of lower symmetry was looked for, except any that an order of spins or orbitals brings, so the crystal may be unstable against one.", "The hull is built from a list of measured and predicted phases of these elements, in the same method. Most of those were relaxed by a learned potential and then loosely by DFT, which in a few left the potential's cell as it was.", "In our tests the cohesive energies of 22 transition metals missed by 0.4 eV per atom on average, and a compound carries its elements' errors in proportion.", "The formation energy is relative to bcc Cs, bcc Na, fcc Ag and F₂ molecules.", "Our list of phases has no other structure of this formula, so none was compared.", "Its gap is called direct or indirect in the zone of the magnetic cell, which is twice as large as the crystal's primitive cell and folds its bands.", "r²SCAN can choose the wrong magnetic order, or give one to a crystal that really has none."], "caution": "Some of these results are doubtful; see the notes after them.", "structure": {"cell": {"a": 8.846}, "sites": [["Cs", "8c", 0.25, 0.25, 0.25], ["Na", "4a", 0, 0, 0], ["Ag", "4b", 0.5, 0.5, 0.5], ["F", "24e", 0.2635, 0, 0]], "relaxed_in": "r²SCAN", "before_relaxation": {"source": "a calculated one from the Open Quantum Materials Database", "space_group": "Fm-3m", "cell": {"a": 8.622}, "sites": [["Cs", "8c", 0.25, 0.25, 0.25], ["Na", "4a", 0, 0, 0], ["Ag", "4b", 0.5, 0.5, 0.5], ["F", "24e", 0.2568, 0, 0]]}}, "values": {"formation_energy_eV_per_atom": -2.369, "energy_above_hull_meV_per_atom": 0, "cohesive_energy_eV_per_atom": 3.43, "band_gap_eV": 1.3, "gap_is_direct": false, "least_direct_gap_eV": 1.35, "density_g_per_cm3": 4.9, "volume_Å3_per_atom": 17.3, "magnetic_order": "antiferromagnetic", "kind_of_order_is_decided_in_this_method": true, "net_moment_μB_per_formula_unit": 0.0, "dimensions_of_bonding": 3, "is_polar": false, "nearest_neighbours_Å": {"Ag–F": 2.09, "Na–F": 2.33, "Cs–F": 3.13}, "neighbours": {"Cs": "12 F at 3.13 Å [CsF₁₂ cuboctahedron]", "Na": "6 F at 2.33 Å [NaF₆ octahedron]", "Ag": "6 F at 2.09 Å [AgF₆ octahedron]", "F": "1 Ag at 2.09 Å, 1 Na at 2.33 Å and 4 Cs at 3.13 Å"}, "shortest_distances_of_other_pairs_Å": {"Cs–Na": 3.83, "Cs–Ag": 3.83}, "lowest_mixture_of_other_formulas": [{"formula": "Cs2AgF5", "space_group": "Pna2_1", "share_of_atoms": 0.8, "formation_energy_eV_per_atom": -2.186, "structure_is_by_analogy": true}, {"formula": "NaF", "space_group": "Fm-3m", "share_of_atoms": 0.2, "formation_energy_eV_per_atom": -2.951, "structure_is_from": "the Materials Project"}], "energy_above_that_mixture_meV_per_atom": -30}, "notes_on_the_results": {"notes": ["Through its 6 F, Na shares corners with 6 Ag. Through its 6 F, Ag shares corners with 6 Na. That count leaves out Cs.", "The relaxed crystal is itself among the listed phases, one from our own calculations.", "Without a U, the gap in r²SCAN of a compound with moments on an open d shell can be several times too narrow."]}, "run_times": {"relaxation_and_ground_state": ["The learned potential PET-MAD, first guess at the structure, which DFT may not use (10 atoms): 25 s on 4 vCPUs (AMD EPYC).", "r²SCAN single point, 6 runs: from 5 s (10 atoms, 4×4×4 k-mesh, light settings) to 15 s (20 atoms, 32 k-points, spin-polarised, light settings) on 4 vCPUs (Intel Xeon), summing to 60 s.", "r²SCAN single point (20 atoms, 108 k-points, spin-polarised): 7 s on 16 vCPUs (Intel Xeon).", "r²SCAN relaxation (10 atoms, 4×4×4 k-mesh, spin-polarised, 5 steps): 15 s on 4 vCPUs (Intel Xeon).", "r²SCAN single point with band energies, 2 runs (20 atoms, 108 k-points, spin-polarised): 15 s (bands at 12 k-points) and 21 s (bands at 44 k-points) on 16 vCPUs (Intel Xeon).", "Together these used 18 vCPU-minutes."]}}